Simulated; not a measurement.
{"formula": "ZrNi2Zn20", "space_group": "Fd-3m", "property": "dilute substitutional solute", "of": {"solute": "Nb"}, "method": {"name": "r²SCAN supercell, relaxed in a fixed cell and corrected for its strain", "program": "dft", "known_error": "In pure non-magnetic metals, plain r²SCAN missed 22 measured heats of solution by 0.13 eV on average and up to 0.5, 32 changes of volume by 0.6 Å³ and up to 3.8, with transition metals' the worst, and 18 bindings with a vacancy by 0.07 eV and up to 0.2, and all three heats at saturation were 0.3 to 0.7 eV too high; no compound was checked."}, "notes": ["One atom of Nb took the place of one of Zr or Zn or Ni in a supercell of 92 atoms that repeats every 9.7 Å, and the atoms were relaxed in the fixed cell. Each of five unlike sites was calculated.", "An element's sites are numbered in the order in which the structure lists them."], "structure": {"origin_choice": 2, "cell": {"a": 13.714}, "sites": [["Zr", "8a", 0.125, 0.125, 0.125], ["Ni", "16d", 0.5, 0.5, 0.5], ["Zn", "16c", 0, 0, 0], ["Zn", "48f", 0.4881, 0.125, 0.125], ["Zn", "96g", 0.0601, 0.0601, 0.3235]], "relaxed_in": "r²SCAN", "starting_structure": "a calculated one from the Materials Project"}, "values": {"replaces": "Zr", "heat_of_solution_from_its_element_eV": -1.3, "chemical_potential_of_the_replaced_atom_for_that_heat_from_its_element_eV": -2.37, "heat_of_solution_at_saturation_eV": -0.44, "change_of_volume_Å3_per_solute_atom": -6.0}, "ground_state": {"method": "r²SCAN", "program": "dft", "energy_above_hull_meV_per_atom": 0, "magnetic_order": "none"}, "notes_on_the_results": {"notes": ["Its heat of solution on Zr is −1.30 eV, counted from bcc Nb (space group Im-3m), so dissolving it gives off heat. That is for the growth of the host that favours the solute most, with a chemical potential, counted from the element at 0 K, of −2.37 eV for Zr, in equilibrium with elemental Zn and solid Ni₃Zn₂₂ from the Materials Project. The heat would be −0.28 eV on Zn1, 0.95 eV on Ni, 1.05 eV on Zn3 and 1.87 eV on Zn2, in the growth that favours each. So those differences needn't be site preferences. The Nb prefers the site of Zr to that of Zn1 by 1.16 eV where the host is grown poorest in Zr, the site of Zn1 to that of Zr by 0.43 eV where it is poorest in Zn, and the site of Zr to that of Zn1 by 0.76 eV where it is poorest in Ni. At saturation the heat on Zr is −0.44 eV, with chemical potentials, counted from the elements at 0 K, of −0.78 eV for Nb and −2.30 eV for Zr, in equilibrium with solid Ni₂Zn₁₁ from the Materials Project, solid NbZn₁₆ from the Materials Project and solid NbZn₃ from the Materials Project. With little or no cost even then, it may dissolve far beyond the dilute limit, or form a compound that isn't listed.", "With the Nb on Zr, relaxing moves the nearest atoms: 16 Zn by 0.03 Å inwards on average. The Nb stays on the site, and as nearest neighbours has 16 Zn at 2.92 to 2.98 Å. By the cell's stress and the host's bulk modulus, each atom of Nb would shrink the crystal by 6.0 Å³, or 43% of a mean atom's volume. The Nb has next to no moment.", "On Zn1 the Nb would change the volume by +2.5 Å³, and has 12 Zn at 2.89 Å and 2 Zr at 2.97 Å. On Ni it would change the volume by +22.1 Å³, and has 12 Zn at 2.52 to 2.73 Å. On Zn3 it would change the volume by +6.3 Å³, and has 11 Zn at 2.64 to 3.14 Å, 1 Ni at 2.82 Å and 1 Zr at 2.99 Å. On Zn2 it would change the volume by +10.5 Å³, and has 2 Ni at 2.44 Å and 10 Zn at 2.66 to 2.77 Å.", "No site between the atoms was calculated. Each cell was relaxed again after the Nb had been pushed 0.3 Å off its place, so that no symmetry could hold it. That gained no more than 0.02 eV. A lower form may still have been missed. Zero-point motion and the entropy of vibrations are left out."]}, "run_times": {"this_property": ["Choice of a supercell: 1 s on 16 vCPUs (AMD EPYC).", "r²SCAN single point, 13 runs: from 20 s (46 atoms, 6×6×6 k-mesh) to 6.2 min (92 atoms, 18 k-points, spin-polarised) on 16 vCPUs, summing to 30 min.", "r²SCAN relaxation in a fixed cell, 15 runs (92 atoms, 18 k-points): from 52 s (3 steps) to 4.4 min (5 steps) on 16 vCPUs, summing to 30 min.", "Together these used 16 vCPU-hours.", "Its runs, timed or not, include those on the perfect crystal, but not any shared ones behind its elements' energies and its competing phases."]}}